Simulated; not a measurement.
{"formula": "Rb4CeNp3S8", "space_group": "R-3m", "property": "a calculation that gave no result", "of": {"calculation": "harmonic phonons", "settings": {"functional": "r2SCAN", "listed": true}}, "method": {"name": "harmonic phonons, for the crystal as relaxed in r²SCAN+rVV10", "program": "dft"}, "notes": ["The remaining notes are on the crystal's structure and ground state.", "r²SCAN leaves the 4f electron of trivalent Ce at the Fermi level, which can make an insulator a metal. A partly filled 4f shell has several states in r²SCAN, and a calculation can end in one that is up to 0.1 eV per atom above the lowest.", "A partly filled 5f shell has several states in r²SCAN, and a calculation can end in one that is up to 0.1 eV per atom above the lowest, with another gap and another ranking of the magnetic orders.", "The ground state's moments on neptunium are the spins alone, without the orbital moments that spin–orbit coupling brings. The real moments on neptunium, and their order, may be quite different, or they may vanish.", "r²SCAN puts the filled 5f levels of neptunium too high and the empty ones too low, so the real gap may be much wider than r²SCAN's.", "The ground state's two gaps alone don't show whether spin–orbit coupling has inverted the bands.", "With spin–orbit coupling a gap in r²SCAN+rVV10 is usually too narrow, unless the bands are inverted, so it needn't be nearer the real one than the gap without.", "r²SCAN+rVV10 can choose the wrong magnetic order, or give one to a crystal that really has none."], "caution": "The crystal's structure or ground state is in some doubt; see the notes after the results.", "structure": {"cell": {"a": 8.382, "c": 22.771}, "sites": [["Rb", "3a", 0, 0, 0], ["Rb", "9e", 0.5, 0, 0], ["Ce", "3b", 0, 0, 0.5], ["Np", "9d", 0.5, 0, 0.5], ["S", "6c", 0, 0, 0.2319], ["S", "18h", 0.1651, 0.8349, 0.1007]], "relaxed_in": "r²SCAN+rVV10", "starting_structure": "a calculated one from the Alexandria database"}, "ground_state": {"method": "r²SCAN+rVV10", "program": "dft", "energy_above_hull_meV_per_atom": 0, "magnetic_order": "ferromagnetic", "kind_of_order_is_decided_in_this_method": false}, "notes_on_the_results": {"notes": ["It was stopped before it finished.", "The remaining notes are on the crystal's structure and ground state.", "The magnetic order is undecided, since the lowest states are too close to rank with confidence.", "The gap depends on the order: in r²SCAN+rVV10 and on the same k-points, another state, with opposed spins and no net moment, has a gap that is 0.08 eV wider."]}, "run_times": {"this_calculation": ["r²SCAN+rVV10 single point, 19 runs (16 atoms, 128 k-points, spin-polarised): 10 to 97 min each on 16 vCPUs, summing to 16 h.", "r²SCAN+rVV10 single point, with its SCF unconverged, 59 runs (spin-polarised): from 27 min to 2.0 h (both of those: 32 atoms, 64 k-points) on 16 vCPUs, summing to 61 h.", "PBEsol+U single point, 6 runs (16 atoms, spin-polarised): from 13 s (16 k-points, light settings) to 3.6 min (25 k-points) on 4 vCPUs, summing to 9.0 min.", "PBEsol+U search for the lowest filling of the orbitals, 2 runs (16 atoms, 9 k-points, spin-polarised, light settings): 35 s to 2.0 min each on 4 vCPUs (Intel Xeon).", "PBEsol+U relaxation (16 atoms, 25 k-points, spin-polarised, 4 steps): 75 s on 4 vCPUs (Intel Xeon).", "PBEsol+U relaxation (16 atoms, 50 k-points, spin-polarised, 2 steps): 65 s on 16 vCPUs (Intel Xeon).", "PBEsol+U single point with band energies (16 atoms, 108 k-points, bands at 50 k-points, spin-polarised): 27 s on 16 vCPUs (AMD EPYC).", "PBEsol+U single point with band energies (16 atoms, 108 k-points, bands at 3 k-points, spin-polarised): 92 s on 4 vCPUs (Intel Xeon).", "PBEsol+U DFPT permittivity and Born charges with their ground state (16 atoms, 4×4×4 k-mesh, 8×8×8 k-mesh for the field's response in a reduced basis, spin-polarised): 6.3 min on 32 vCPUs (Intel Xeon).", "Together these used 1244 vCPU-hours."]}}